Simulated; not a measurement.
{"formula": "SnGeO3", "space_group": "C2/c", "property": "phonon spectrum", "method": {"name": "harmonic phonons by finite displacements in r²SCAN", "program": "The DFT code for the forces and phonopy 4.13 for the interpolation, with our own scripts for the force constants and sums", "known_error": "In our tests of r²SCAN on insulators without moments, the highest optical frequency at Γ, without any longitudinal shift, was typically 1.3% from the measured one (91 crystals) and the entropy at 298 K 1.2% (62), with nine in ten within about 6 and 4%, but one soft polar mode was 30% too low."}, "notes": ["The force constants are from frozen waves at 6 distinct wavevectors, on a superlattice that is at least 11 Å across.", "The LO–TO splitting is from Born charges and ε∞ found by perturbation theory with r²SCAN.", "The optical frequencies at Γ are without the shift of the longitudinal modes.", "The sums over the modes are given whether or not the crystal survives to each temperature, and leave out anharmonicity and thermal expansion.", "An instability between the calculated wavevectors could be missed, as could a weak one to a uniform strain.", "The Debye temperature is that of a Debye spectrum with the same mean frequency, and can lie far from the usual one, which rests on the sound waves.", "The dispersion's lines are in the reciprocal axes of the conventional cell, and run from Γ up to the wave that doubles the primitive cell. A point with * is interpolated, which is least sure for the lowest branches, and can make a real mode imaginary. At ζ = 0 the longitudinal modes have their shift for that direction.", "Wavevectors q are in the reciprocal axes of the conventional cell.", "The values leave out spin–orbit coupling.", "The remaining notes are on the crystal's structure and ground state.", "The gap in r²SCAN is typically 20 to 30% too narrow, by our tests."], "caution": "The crystal's structure or ground state is in some doubt; see the notes after the results.", "structure": {"cell": {"a": 10.911, "b": 9.821, "c": 5.621, "beta": 103.81}, "sites": [["Sn", "4e", 0, 0.1386, 0.25], ["Sn", "4e", 0, 0.6454, 0.25], ["Ge", "8f", 0.2472, 0.3934, 0.259], ["O", "8f", 0.114, 0.2, 0.6435], ["O", "8f", 0.1155, 0.2924, 0.1412], ["O", "8f", 0.2436, 0.4825, 0.5308]], "relaxed_in": "r²SCAN", "starting_structure": "a calculated one from the Open Quantum Materials Database"}, "values": {"has_imaginary_modes": false, "highest_frequency_cm-1": 954, "optical_frequencies_at_gamma_cm-1": [42, 50, 61, 75, 88, 88, 88, 108, 113, 120, 135, 137, 146, 150, 154, 156, 165, 165, 172, 176, 181, 193, 202, 202, 219, 226, 250, 251, 267, 273, 283, 286, 317, 330, 333, 339, 341, 342, 361, 372, 391, 414, 431, 445, 474, 712, 717, 730, 731, 744, 781, 791, 798, 829, 830, 934, 941], "highest_longitudinal_frequency_at_gamma_cm-1": 954, "frequencies_at_zone_boundary_cm-1": {"q = (1/2, 1/2, 0)": [39, 43, 56, 60, 61, 64, 87, 92, 99, 103, 116, 118, 119, 124, 130, 133, 148, 156, 162, 164, 172, 183, 189, 189, 196, 202, 213, 216, 246, 253, 254, 256, 278, 280, 306, 306, 321, 323, 336, 352, 355, 371, 382, 383, 409, 413, 468, 468, 721, 721, 736, 738, 791, 792, 800, 800, 833, 833, 941, 942], "q = (1, 0, 0)": [46, 55, 63, 65, 76, 79, 82, 94, 96, 105, 107, 121, 127, 131, 144, 146, 147, 149, 154, 156, 173, 185, 185, 202, 204, 207, 219, 220, 233, 252, 257, 270, 276, 283, 285, 309, 310, 311, 330, 361, 361, 371, 387, 395, 395, 397, 467, 473, 721, 733, 735, 739, 770, 790, 806, 811, 830, 854, 932, 948], "q = (1/2, 1/2, 1/2)": [57, 58, 72, 74, 82, 87, 96, 98, 110, 114, 120, 123, 134, 138, 148, 157, 160, 162, 168, 176, 180, 183, 198, 199, 202, 211, 211, 217, 229, 231, 251, 252, 276, 276, 288, 290, 328, 332, 336, 338, 367, 370, 384, 384, 443, 443, 448, 453, 719, 720, 739, 739, 762, 765, 774, 775, 909, 910, 913, 917], "q = (0, 0, 1/2)": [58, 58, 64, 64, 85, 85, 87, 87, 118, 118, 127, 127, 136, 136, 141, 141, 156, 156, 165, 165, 173, 173, 190, 190, 204, 204, 228, 228, 230, 230, 243, 243, 285, 285, 288, 288, 333, 333, 336, 336, 362, 362, 406, 406, 415, 415, 478, 478, 719, 719, 724, 724, 766, 766, 775, 775, 909, 909, 919, 919], "q = (1, 0, 1/2)": [72, 72, 80, 80, 83, 83, 95, 95, 102, 102, 126, 126, 146, 146, 158, 158, 163, 163, 170, 170, 193, 193, 199, 199, 211, 211, 216, 216, 233, 233, 245, 245, 269, 269, 287, 287, 330, 330, 339, 339, 361, 361, 395, 395, 418, 418, 456, 456, 732, 732, 739, 739, 767, 767, 771, 771, 909, 909, 912, 912]}, "dispersion_cm-1": {"(ζ, 0, 0)": {"ζ = 0": [0, 0, 0, 42, 50, 68, 75, 88, 88, 93, 112, 113, 120, 135, 137, 146, 153, 156, 157, 165, 165, 176, 181, 193, 202, 202, 219, 226, 243, 251, 267, 267, 273, 283, 286, 317, 333, 337, 341, 342, 361, 361, 373, 391, 413, 431, 445, 474, 717, 730, 731, 744, 781, 791, 798, 807, 830, 846, 934, 941], "ζ = 1/2*": [40, 49, 53, 59, 67, 85, 85, 89, 92, 98, 99, 118, 123, 123, 130, 145, 146, 151, 158, 169, 169, 178, 192, 194, 197, 210, 213, 234, 243, 247, 257, 261, 267, 284, 301, 303, 321, 326, 333, 349, 365, 375, 381, 390, 398, 409, 465, 471, 719, 732, 732, 742, 781, 794, 796, 807, 830, 849, 933, 945], "ζ = 1": [46, 55, 63, 65, 76, 79, 82, 94, 96, 105, 107, 121, 127, 131, 144, 146, 147, 149, 154, 156, 173, 185, 185, 202, 204, 207, 219, 220, 233, 252, 257, 270, 276, 283, 285, 309, 310, 311, 330, 361, 361, 371, 387, 395, 395, 397, 467, 473, 721, 733, 735, 739, 770, 790, 806, 811, 830, 854, 932, 948]}, "(0, ζ, 0)": {"ζ = 0": [0, 0, 0, 42, 50, 61, 75, 88, 88, 88, 108, 113, 120, 135, 137, 146, 150, 154, 156, 165, 165, 172, 176, 190, 193, 202, 205, 219, 226, 250, 261, 273, 279, 286, 315, 317, 330, 333, 339, 342, 350, 361, 372, 391, 414, 431, 462, 474, 712, 717, 731, 744, 781, 790, 798, 806, 829, 830, 941, 954], "ζ = 1/2*": [38, 48, 52, 57, 61, 68, 79, 85, 91, 92, 103, 119, 129, 132, 137, 142, 150, 155, 160, 160, 171, 172, 182, 198, 200, 201, 213, 222, 240, 245, 257, 267, 273, 278, 309, 311, 317, 321, 337, 352, 354, 369, 372, 392, 409, 419, 465, 473, 714, 725, 734, 740, 784, 785, 803, 808, 830, 838, 937, 950], "ζ = 1": [46, 55, 63, 65, 76, 79, 82, 94, 96, 105, 107, 121, 127, 131, 144, 146, 147, 149, 154, 156, 173, 185, 185, 202, 204, 207, 219, 220, 233, 252, 257, 270, 276, 283, 285, 309, 310, 311, 330, 361, 361, 371, 387, 395, 395, 397, 467, 473, 721, 733, 735, 739, 770, 790, 806, 811, 830, 854, 932, 948]}, "(0, 0, ζ)": {"ζ = 0": [0, 0, 0, 42, 50, 74, 75, 88, 88, 96, 113, 113, 120, 135, 137, 146, 150, 154, 156, 165, 165, 176, 179, 181, 193, 202, 202, 219, 226, 251, 267, 273, 274, 283, 286, 317, 333, 335, 341, 342, 361, 372, 391, 413, 431, 445, 472, 474, 712, 717, 730, 731, 744, 782, 791, 798, 830, 890, 934, 941], "ζ = 1/4*": [30, 43, 46, 68, 72, 83, 87, 88, 107, 118, 121, 124, 126, 132, 133, 140, 144, 152, 163, 166, 166, 174, 187, 187, 195, 197, 213, 225, 233, 246, 258, 270, 273, 274, 282, 302, 329, 337, 342, 343, 361, 378, 384, 391, 428, 454, 468, 476, 714, 719, 726, 730, 750, 772, 785, 788, 863, 901, 930, 935], "ζ = 1/2": [58, 58, 64, 64, 85, 85, 87, 87, 118, 118, 127, 127, 136, 136, 141, 141, 156, 156, 165, 165, 173, 173, 190, 190, 204, 204, 228, 228, 230, 230, 243, 243, 285, 285, 288, 288, 333, 333, 336, 336, 362, 362, 406, 406, 415, 415, 478, 478, 719, 719, 724, 724, 766, 766, 775, 775, 909, 909, 919, 919]}}, "density_of_states": {"bin_width_cm-1": 50, "percent_of_modes": [1, 13, 13, 14, 10, 9, 8, 7, 4, 3, 0, 0, 0, 0, 7, 6, 1, 2, 4, 0]}, "mean_frequency_cm-1": 336, "mean_frequency_by_element_cm-1": {"Sn": 129, "Ge": 295, "O": 419}, "debye_temperature_of_the_mean_frequency_K": 645, "widest_gap_cm-1": 233, "branch_groups": [{"branches": 48, "range_cm-1": [0, 479], "kinetic_energy_percent": {"O": 53, "Sn": 25, "Ge": 22}}, {"branches": 12, "range_cm-1": [712, 954], "kinetic_energy_percent": {"O": 90, "Ge": 10}}], "zero_point_energy_meV_per_atom": 62.5, "vibrational_free_energy_meV_per_atom": {"50 K": 62, "100 K": 60, "200 K": 47, "298 K": 27, "600 K": -73, "1000 K": -261}, "vibrational_entropy_J_per_K_mol_atoms": {"50 K": 2.2, "100 K": 7.2, "200 K": 16.5, "298 K": 23.7, "600 K": 38.7, "1000 K": 50.9}, "isochoric_heat_capacity_J_per_K_mol_atoms": {"50 K": 4.5, "100 K": 10.2, "200 K": 16.4, "298 K": 19.5, "600 K": 23.1, "1000 K": 24.2}, "isochoric_specific_heat_at_298_K_J_per_g_K": 0.407, "mean_on_site_force_constant_N_per_m": {"Sn": 159, "Ge": 534, "O": 236}, "rms_displacement_along_one_axis_at_298_K_Å": {"Sn": 0.091, "Ge": 0.073, "O": 0.112}, "rms_displacement_along_one_axis_at_0_K_Å": {"Sn": 0.038, "Ge": 0.036, "O": 0.064}, "rms_displacement_by_axis_at_298_K_Å": {"Sn": {"a": 0.09, "b": 0.082, "c": 0.1}, "Ge": {"a": 0.074, "b": 0.079, "c": 0.071}, "O": {"a": 0.117, "b": 0.12, "c": 0.103}}}, "ground_state": {"method": "r²SCAN", "program": "dft", "energy_above_hull_meV_per_atom": 104, "magnetic_order": "none"}, "notes_on_the_results": {"notes": ["The zone's boundary is listed only where a wave doubles the cell. The softest mode there has 49% of its kinetic energy on Sn, 29% on Ge and 22% on O. O moves furthest.", "The remaining notes are on the crystal's structure and ground state.", "Another structure of this formula, one from OQMD in space group R-3, lies 102 meV per atom below the crystal."]}, "run_times": {"this_property": ["r²SCAN single point, 139 runs: from 7 s (20 atoms, 96 k-points) to 71 s (40 atoms, 48 k-points) on 16 vCPUs, summing to 62 min.", "r²SCAN DFPT permittivity and Born charges with their ground state (20 atoms, 60 k-points, further k-points of its own for the field's response): 37 s on 16 vCPUs (AMD EPYC).", "phonopy, phonon spectrum and thermal properties from given force constants (20 atoms): 7 s on 4 vCPUs (AMD EPYC).", "phonopy, phonon density of states from given force constants (20 atoms): 3 s on 4 vCPUs (AMD EPYC).", "phonopy, phonon dispersion from given force constants (20 atoms): 2 s on 4 vCPUs (AMD EPYC).", "Together these used 17 vCPU-hours."]}}